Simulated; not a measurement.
{"formula": "KNpN2", "space_group": "C2/m", "property": "electric field gradients and quadrupole couplings", "method": {"name": "r²SCAN", "program": "dft", "known_error": "In our tests on 74 crystals, none a known magnet or with a U, 83 quadrupole couplings lay typically 10% from the measured ones, but small ones can be far off, and in four salts with nearly degenerate d orbitals Fe's Mössbauer splittings were mostly 1.6 to 3 times too large."}, "notes": ["The gradients are for atoms at rest. Vzz is the tensor's principal value of largest size. A coupling is the size of eQVzz/h, for the isotope's tabulated quadrupole moment Q (Stone, IAEA, INDC(NDS)-0833, 2021).", "Spin–orbit coupling is left out, which can move the gradients at and beside Np. In our tests it moved some heavy elements' by next to nothing, and Bi's in Bi₂Se₃ by over half.", "The gradients are those of the magnetic state, whose order, uneven filling of the orbitals or slight distortion can give a site a gradient or an asymmetry that the structure's symmetry forbids. Where it makes a site's atoms differ, the largest is given. An NQR line leaves out the hyperfine field of that order, which would split it.", "The remaining notes are on the crystal's structure and ground state.", "A partly filled 5f shell has several states in r²SCAN, and a calculation can end in one that is up to 0.1 eV per atom above the lowest, with another gap and another ranking of the magnetic orders. An order of the 5f electrons can distort a crystal far more here than it really does: in our tests it strained a cubic one by 3.5%.", "The ground state's moments on neptunium are the spins alone, without the orbital moments that spin–orbit coupling brings. The real moments on neptunium, and their order, may be quite different, or they may vanish.", "r²SCAN puts the filled 5f levels of neptunium too high and the empty ones too low, so the real gap may be much wider than r²SCAN's.", "With spin–orbit coupling a gap in r²SCAN is usually too narrow, so it needn't be nearer the real one than the gap without.", "r²SCAN can choose the wrong magnetic order, or give one to a crystal that really has none."], "caution": "The crystal's structure or ground state is in some doubt; see the notes after the results.", "structure": {"cell": {"a": 5.885, "b": 3.75, "c": 6.518, "beta": 102.9}, "sites": [["K", "2a", 0, 0, 0], ["Np", "2d", 0, 0.5, 0.5], ["N", "4i", 0.2616, 0, 0.6701]], "relaxed_in": "r²SCAN", "starting_structure": "a calculated one, made by putting other elements into a structure from the Materials Project or the Crystallography Open Database and relaxing it with the learned potential PET-OMat"}, "values": {"sites": {"K": {"Vzz_1e21_V_per_m2": -4.17, "asymmetry": 0.41, "isotope": "39K", "quadrupole_coupling_size_MHz": 6.09, "highest_NQR_line_MHz": 3.13}, "Np": {"Vzz_1e21_V_per_m2": null}, "N": {"Vzz_1e21_V_per_m2": -0.69, "asymmetry": 0.57, "Vzz_axis": "at 12° to its shortest bond (to Np)", "isotope": "14N", "quadrupole_coupling_size_MHz": 0.34, "highest_NQR_line_MHz": 0.303}}}, "ground_state": {"method": "r²SCAN", "program": "dft", "energy_above_hull_meV_per_atom": 0, "magnetic_order": "antiferromagnetic", "kind_of_order_is_decided_in_this_method": false}, "notes_on_the_results": {"notes": ["In 10²¹ V/m², Vzz comes out as +56.8 (asymmetry 0.04) at Np. That isn't given as a value, since the f shell may be partly filled, and this calculation can't be relied on for which of its orbitals are filled.", "By Löwdin's projections, N's p orbital along the axis of Vzz holds 1.30 electrons, and the two across it 1.36 each on average. These counts move charge from anions to cations, so they compare only between sites with like neighbours, and to about 0.03 electron. In our tests an imbalance of under 0.2 electron followed the gradient poorly.", "The remaining notes are on the crystal's structure and ground state.", "The crystal's relaxation began in space group R-3m with 4 atoms in the primitive cell, and didn't keep that symmetry.", "The pattern of the opposed spins is in doubt, since the order that was lowest in rougher runs seems to lack a change of structure by which the ground state gained.", "Against the structure on which the magnetic orders were first compared, the lowest one's relaxation strains the crystal by up to 6.4% and shifts atoms by up to 0.24 Å."]}, "run_times": {"this_property": ["r²SCAN single point with electric field gradients (8 atoms, 280 k-points, spin-polarised): 2.5 min on 16 vCPUs (Intel Xeon).", "r²SCAN single point (8 atoms, 280 k-points, spin-polarised): 2.5 min on 16 vCPUs (Intel Xeon).", "Together these used 80 vCPU-minutes."]}}